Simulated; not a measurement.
{"material": "amorphous SiO₂/largely crystalline HfO₂ with an oxide layer of 75% Al and 25% W", "family": "dipole layers between amorphous silica and largely crystalline hafnia", "design": {"dopant": "W", "codopant": "Al", "share": 75}, "added_cations_1e14_per_cm2": {"Al": 5.44, "W": 1.81}, "method": "Learned potentials made this structure. NEP89 quenched the two films, and PET-MAD relaxed them, and then, with every mass set to 25 u, melted the middle of the stack at 5000 K, held it at 3200 K for 4.5 ps, cooled it to 1400 K in 9 ps and then to 100 K, and relaxed it. r²SCAN at 500 eV (PAW, Γ point, dipole correction) then relaxed it for up to 12 steps, towards 0.12 eV/Å. Atoms tagged 0 stayed where the potentials put them, and those tagged 2 moved as one body. The undoped stacks' and crystalline oxides' values were calculated beforehand in the DFT code, with the same PAW files. A threshold shift is the vacuum step of a blank, which is the same stack with a layer of HfO₂, less this stack's.", "check_against_measurements": "This method missed its check: for six elements, differences between mean shifts were 0.32 V off, where 0.25 was allowed and predicting no change gives 0.44. That supports a large change's direction, and not its size. The other quantities are unchecked. Measured with Al alone, in other stacks: +40 mV for each 10¹⁴/cm² (Suarez-Segovia et al., IEEE Electron Device Letters), and +0.12 V for 0.56 nm of its oxide (Zheng et al., IEEE Transactions on Electron Devices, 2022). No measured shift was compared for W.", "limits": "There is no silicon channel, gate metal or fixed charge, and the layer was put at the interface by hand. The potentials have no explicit long-range electrostatics. PET-MAD's energies favour large dipoles more than r²SCAN's do, so it probably exaggerates differences between layers. The slab's free faces can set its gap. The melt's height is fixed by an assumed volume for each oxide, which the added thickness mostly repeats.", "note": "This is one small glass. Its step scatters from glass to glass by 0.6 to 1.2 V, depending on the layer, so only the mean of many is a prediction. A state's shares are as the DFT code divides it among the atoms, and another division would give other shares.", "zero_of_the_shifts": "The blank only adds HfO₂ to HfO₂, which should shift nothing, yet its vacuum step lies 0.26 ± 0.05 V from that of the stack with no layer, for an unknown cause. So the zero of these shifts is unsure by about that much, and those from the blank were mostly more negative than the measured ones.", "threshold_shift_of_all_cells_V": {"mean": 0.065, "standard_error": 0.077, "cells": 125, "mean_from_the_stack_with_no_layer": 0.329}, "r2SCAN": {"vacuum_step_hafnia_less_silica_eV": -2.326, "slab_gap_eV": 2.481, "highest_filled_state_shares": {"Si": 0.02, "O": 0.95, "Hf": 0.02, "W": 0.0, "Al": 0.01}, "lowest_empty_state_shares": {"Si": 0.0, "O": 0.37, "Hf": 0.06, "W": 0.56, "Al": 0.01}, "threshold_shift_V": 0.782, "largest_force_left_eV_per_angstrom": 0.335, "dopants": {"Al": {"effective_coordination_number": 4.02, "oxygen_bond_angstrom": 1.785, "share_of_its_oxygens_on_Si": 0.26, "share_of_its_oxygens_on_Hf": 0.74}, "W": {"effective_coordination_number": 4.46, "oxygen_bond_angstrom": 1.835, "share_of_its_oxygens_on_Si": 0.0, "share_of_its_oxygens_on_Hf": 0.8}}, "Si_O_Si_bridges": 44, "oxygens_on_one_Si": 8, "O_O_bonds": 0}, "structure_from_the_learned_potentials": {"cell_angstrom": [10.5, 10.5, 29.0], "elements": "Si O Si Si Si O O O O Si O O Si O O O O O Si O O Si O O Si Si O Si O Si O O O O Si O O Si O Si O O O Si Si O Si Si Si O Si O O O Si O O O O O O O O Si O O O O O Si O O Hf O Hf O O O O O O Hf O O O Hf Hf O Hf O O Hf Hf Hf O O Hf O Hf O O Hf Hf Hf O Hf O O O Hf O O Hf Hf Hf O O O O O O Hf O O Hf O O O O O O O O O O Hf O O Hf Hf O O O O O O O W Al W O O O O O O Al O O Al Al O O Al Al O O", "tags": "00001001110001000001110011011001110110111000011011000011100110111100100022121212221221212222211121112112212222112212212112211122222111111211111111111111111111111111111", "positions_angstrom": [[8.664, 9.329, 6.178], [10.185, 8.838, 6.117], [7.684, 6.596, 6.031], [7.259, 2.282, 8.457], [8.866, 8.474, 11.07], [2.057, 10.131, 6.099], [5.978, 1.662, 7.664], [4.519, 6.502, 14.305], [4.007, 7.394, 11.765], [2.82, 2.396, 9.036], [9.453, 3.037, 5.184], [3.985, 9.291, 7.574], [4.941, 5.082, 6.204], [9.953, 0.052, 9.028], [10.035, 4.465, 7.434], [1.264, 8.725, 8.163], [8.048, 9.364, 7.698], [1.68, 3.224, 8.231], [7.469, 8.053, 8.498], [3.586, 9.905, 12.383], [3.549, 7.281, 9.293], [2.392, 10.094, 13.418], [6.226, 5.941, 5.688], [8.746, 0.332, 5.568], [5.293, 4.377, 9.119], [3.854, 6.318, 10.58], [8.416, 2.32, 7.342], [9.095, 0.715, 10.248], [4.201, 3.186, 9.25], [5.539, 1.998, 6.118], [4.389, 0.881, 5.847], [1.011, 6.505, 12.299], [10.266, 8.227, 10.269], [7.794, 1.49, 9.749], [3.386, 0.126, 6.889], [2.287, 2.072, 10.547], [0.454, 5.046, 9.871], [2.026, 5.938, 6.052], [8.677, 10.072, 11.297], [4.657, 8.896, 11.72], [6.774, 3.727, 9.014], [6.88, 1.986, 5.195], [7.811, 8.13, 5.43], [4.512, 8.522, 8.876], [0.859, 4.606, 8.348], [10.185, 1.667, 11.046], [1.232, 1.04, 11.172], [1.22, 8.806, 6.542], [1.185, 5.211, 11.356], [5.205, 5.43, 10.34], [9.922, 4.499, 5.805], [8.8, 5.603, 5.409], [1.813, 5.718, 7.653], [5.887, 7.891, 8.357], [8.58, 6.551, 13.519], [0.746, 3.925, 12.25], [5.975, 8.752, 12.594], [4.932, 5.23, 7.808], [3.539, 5.602, 5.586], [1.534, 10.146, 10.39], [1.281, 0.583, 12.73], [0.9, 5.006, 5.288], [4.82, 9.422, 10.19], [0.523, 9.361, 9.413], [7.735, 7.964, 10.058], [8.788, 7.758, 12.454], [4.967, 3.49, 5.894], [1.839, 7.519, 5.799], [2.751, 5.203, 10.901], [8.409, 1.913, 5.771], [7.998, 6.759, 7.646], [3.024, 1.074, 8.132], [6.296, 5.225, 22.29], [7.408, 3.475, 21.999], [3.317, 7.576, 15.586], [10.129, 10.473, 21.802], [5.914, 4.056, 14.902], [7.739, 1.726, 23.813], [3.0, 1.698, 16.648], [4.93, 1.723, 23.765], [10.128, 3.468, 21.798], [3.632, 10.472, 23.388], [5.75, 1.332, 14.928], [2.16, 10.472, 21.996], [7.41, 10.477, 22.0], [2.083, 1.598, 18.383], [1.044, 1.722, 22.279], [3.784, 5.776, 16.628], [1.046, 8.722, 22.281], [2.488, 8.723, 23.811], [2.487, 1.725, 23.804], [8.884, 3.472, 23.386], [1.046, 5.221, 22.28], [10.366, 3.47, 19.447], [6.164, 2.034, 20.17], [3.115, 9.093, 16.946], [6.297, 8.727, 22.288], [0.687, 1.703, 20.182], [10.294, 7.017, 19.662], [8.452, 3.637, 18.742], [4.88, 10.475, 21.805], [2.057, 5.369, 17.655], [4.42, 0.108, 16.126], [8.883, 10.475, 23.388], [7.741, 5.224, 23.816], [9.803, 3.227, 16.418], [10.182, 1.723, 23.758], [4.93, 5.224, 23.764], [2.158, 6.972, 21.998], [6.294, 1.726, 22.289], [8.633, 3.916, 14.922], [3.175, 3.706, 14.722], [3.633, 6.972, 23.39], [3.63, 3.472, 23.388], [10.128, 10.444, 19.685], [10.127, 6.971, 21.798], [4.93, 8.722, 23.761], [6.145, 5.153, 20.234], [2.487, 5.222, 23.81], [7.814, 2.249, 13.243], [6.274, 8.492, 19.946], [8.886, 6.973, 23.389], [7.74, 8.729, 23.815], [10.493, 2.025, 17.83], [4.656, 3.425, 19.739], [3.57, 5.284, 19.277], [4.879, 6.973, 21.805], [10.182, 5.221, 23.754], [4.879, 3.473, 21.806], [2.159, 3.474, 21.993], [10.182, 8.718, 23.757], [7.196, 6.771, 14.279], [3.507, 8.259, 19.436], [3.573, 1.816, 19.585], [0.519, 2.66, 14.921], [4.722, 6.844, 19.729], [0.583, 5.24, 20.129], [7.408, 6.976, 22.005], [9.559, 3.481, 13.152], [6.982, 1.778, 18.394], [0.078, 4.751, 17.368], [0.853, 8.682, 20.194], [6.171, 6.552, 18.161], [7.316, 8.887, 17.168], [4.937, 8.894, 15.121], [8.483, 6.302, 18.821], [5.604, 0.614, 17.566], [6.98, 2.622, 14.817], [4.331, 4.902, 15.086], [7.386, 7.971, 18.599], [9.809, 6.716, 14.526], [1.86, 3.588, 18.586], [5.945, 3.657, 18.133], [2.914, 0.612, 14.569], [8.711, 5.138, 12.66], [1.268, 7.167, 18.196], [7.143, 4.934, 18.751], [8.463, 0.725, 19.138], [1.194, 10.242, 18.348], [5.821, 7.745, 14.012], [0.897, 7.032, 13.957], [1.931, 8.64, 14.062], [1.73, 6.432, 15.404], [2.31, 2.28, 15.051], [2.147, 8.75, 18.512], [7.87, 2.116, 16.398], [8.997, 8.642, 19.359]]}, "structure_after_r2SCAN": {"cell_angstrom": [10.5, 10.5, 29.0], "elements": "Si O Si Si Si O O O O Si O O Si O O O O O Si O O Si O O Si Si O Si O Si O O O O Si O O Si O Si O O O Si Si O Si Si Si O Si O O O Si O O O O O O O O Si O O O O O Si O O Hf O Hf O O O O O O Hf O O O Hf Hf O Hf O O Hf Hf Hf O O Hf O Hf O O Hf Hf Hf O Hf O O O Hf O O Hf Hf Hf O O O O O O Hf O O Hf O O O O O O O O O O Hf O O Hf Hf O O O O O O O W Al W O O O O O O Al O O Al Al O O Al Al O O", "tags": "00001001110001000001110011011001110110111000011011000011100110111100100022121212221221212222211121112112212222112212212112211122222111111211111111111111111111111111111", "positions_angstrom": [[8.664, 9.329, 6.178], [10.185, 8.838, 6.117], [7.684, 6.596, 6.031], [7.259, 2.282, 8.457], [8.867, 8.48, 11.055], [2.057, 10.131, 6.099], [5.978, 1.662, 7.664], [4.96, 6.499, 14.667], [4.04, 7.41, 11.839], [2.833, 2.404, 9.025], [9.453, 3.037, 5.184], [3.985, 9.291, 7.574], [4.941, 5.082, 6.204], [10.02, 0.061, 9.039], [10.035, 4.465, 7.434], [1.264, 8.725, 8.163], [8.048, 9.364, 7.698], [1.68, 3.224, 8.231], [7.469, 8.053, 8.498], [3.918, 10.048, 12.448], [3.544, 7.301, 9.341], [2.752, 10.293, 13.502], [6.226, 5.941, 5.688], [8.746, 0.332, 5.568], [5.299, 4.391, 9.124], [3.879, 6.344, 10.624], [8.416, 2.32, 7.342], [9.166, 0.733, 10.262], [4.208, 3.202, 9.244], [5.539, 1.998, 6.118], [4.389, 0.881, 5.847], [1.037, 6.632, 12.178], [10.26, 8.225, 10.251], [7.871, 1.522, 9.745], [3.386, 0.126, 6.889], [2.342, 2.05, 10.535], [0.481, 5.025, 9.885], [2.026, 5.938, 6.052], [8.679, 10.077, 11.278], [4.8, 8.869, 11.774], [6.776, 3.729, 9.015], [6.88, 1.986, 5.195], [7.811, 8.13, 5.43], [4.512, 8.522, 8.876], [0.859, 4.606, 8.348], [10.294, 1.578, 11.097], [1.333, 1.013, 11.22], [1.22, 8.806, 6.542], [1.211, 5.258, 11.351], [5.222, 5.452, 10.348], [9.922, 4.499, 5.805], [8.8, 5.603, 5.409], [1.813, 5.718, 7.653], [5.887, 7.891, 8.357], [8.916, 6.96, 13.826], [0.796, 4.022, 12.346], [6.102, 8.63, 12.658], [4.932, 5.23, 7.808], [3.539, 5.602, 5.586], [1.574, 10.076, 10.485], [1.604, 0.722, 12.802], [0.9, 5.006, 5.288], [4.891, 9.362, 10.222], [0.561, 9.358, 9.44], [7.73, 7.965, 10.056], [8.77, 7.729, 12.414], [4.967, 3.49, 5.894], [1.839, 7.519, 5.799], [2.786, 5.215, 10.936], [8.409, 1.913, 5.771], [7.998, 6.759, 7.646], [3.024, 1.074, 8.132], [6.828, 5.061, 22.79], [7.939, 3.312, 22.5], [3.518, 7.591, 15.639], [10.661, 10.309, 22.302], [6.299, 4.16, 15.554], [8.27, 1.562, 24.314], [3.352, 1.595, 16.981], [5.461, 1.559, 24.266], [10.66, 3.304, 22.298], [4.163, 10.309, 23.889], [6.158, 1.454, 15.355], [2.691, 10.308, 22.497], [7.941, 10.314, 22.5], [2.594, 1.444, 18.801], [1.576, 1.558, 22.779], [3.862, 5.782, 16.93], [1.578, 8.559, 22.782], [3.019, 8.56, 24.312], [3.018, 1.561, 24.305], [9.415, 3.309, 23.887], [1.578, 5.058, 22.78], [10.913, 3.309, 19.952], [6.715, 1.831, 20.643], [3.456, 9.022, 17.163], [6.828, 8.563, 22.788], [1.208, 1.526, 20.672], [10.806, 6.896, 20.155], [9.028, 3.506, 19.163], [5.412, 10.312, 22.306], [2.613, 5.243, 18.414], [4.807, 0.109, 16.373], [9.415, 10.311, 23.889], [8.272, 5.06, 24.316], [10.254, 3.179, 16.959], [10.713, 1.56, 24.258], [5.462, 5.06, 24.265], [2.69, 6.809, 22.498], [6.825, 1.562, 22.789], [9.029, 4.04, 15.621], [3.631, 3.651, 15.073], [4.164, 6.808, 23.89], [4.161, 3.309, 23.889], [10.65, 10.28, 20.178], [10.658, 6.808, 22.298], [5.462, 8.558, 24.262], [6.701, 4.99, 20.733], [3.018, 5.059, 24.311], [8.223, 2.526, 13.765], [6.794, 8.33, 20.437], [9.418, 6.809, 23.89], [8.272, 8.565, 24.316], [11.048, 1.92, 18.294], [5.228, 3.21, 20.24], [4.167, 5.095, 19.808], [5.41, 6.809, 22.305], [10.713, 5.057, 24.255], [5.41, 3.309, 22.306], [2.69, 3.311, 22.494], [10.714, 8.554, 24.258], [7.606, 7.205, 14.7], [4.017, 8.003, 19.679], [4.136, 1.633, 19.956], [0.913, 2.74, 15.347], [5.282, 6.701, 20.22], [1.17, 5.119, 20.591], [7.94, 6.812, 22.505], [9.938, 3.726, 13.745], [7.452, 1.534, 18.797], [0.708, 4.623, 17.891], [1.32, 8.53, 20.735], [6.693, 6.376, 18.646], [7.778, 8.736, 17.655], [5.164, 8.992, 15.235], [9.007, 6.156, 19.31], [6.02, 0.475, 17.874], [7.391, 2.753, 15.368], [4.647, 4.933, 15.463], [7.898, 7.812, 19.072], [10.228, 7.512, 14.547], [2.403, 3.396, 19.195], [6.491, 3.473, 18.637], [3.272, 0.718, 14.738], [9.086, 5.371, 13.386], [1.697, 7.078, 18.618], [7.688, 4.762, 19.24], [8.99, 0.557, 19.549], [1.735, 10.078, 18.872], [6.108, 7.844, 14.208], [1.252, 7.322, 13.76], [2.296, 8.833, 14.093], [2.163, 6.445, 14.948], [2.693, 2.293, 15.396], [2.696, 8.593, 18.734], [8.305, 2.041, 16.871], [9.501, 8.492, 19.821]]}, "run_times": ["melt and quench of 2 cells with the learned potential PET-MAD, 64 runs (167 atoms): 2,477 to 5,431 s each on 4 vCPUs (AMD EPYC, Intel Xeon).", "r²SCAN relaxation, 128 runs (167 atoms): 90 to 1,024 s each on 16 vCPUs (AMD EPYC, Intel Xeon).", "HSE06 single point, 4 runs (167 atoms): 403 to 511 s each on 16 vCPUs (AMD EPYC)."]}